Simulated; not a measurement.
{"formula": "PuPdGa", "space_group": "P6_3/mmc", "property": "relaxed structure and formation energy", "method": {"name": "r²SCAN", "program": "dft", "known_error": "On compounds of Pa to Cm in our tests, with or without rVV10, it missed over 50 measured formation enthalpies by 0.07 to 0.08 eV per atom and 147 volumes by 2.2% on average."}, "notes": ["A learned potential took the relaxation's first steps, and DFT finished it. No distortion of lower symmetry was looked for, except any that an order of spins or orbitals brings, so the crystal may be unstable against one.", "The values with spin–orbit coupling rest on a further run, with no atom moved and the spins started along c. All the others leave it out. With Pa to Cm we haven't tested the coupling's effect on the formation energy against measurement, and it can differ much between functionals and between programs.", "The hull is built from a list of measured and predicted phases of these elements, in the same method. Most of those were relaxed by a learned potential and then loosely by DFT, which in a few left the potential's cell as it was.", "In our tests the cohesive energies of 22 transition metals missed by 0.4 eV per atom on average, and a compound carries its elements' errors in proportion.", "In our tests the cohesive energies of Th to Cm missed by up to 1 eV per atom.", "The density takes Pu's mass number as 244.", "The states at the Fermi level are averaged over about 0.1 eV.", "A partly filled 5f shell has several states in r²SCAN, and a calculation can end in one that is up to 0.1 eV per atom above the lowest, with another gap and another ranking of the magnetic orders. In our tests, r²SCAN's volumes for metals with moments on plutonium ran from 6% too small to 10% too large.", "The moments on plutonium are the spins alone, without the orbital moment, which opposes the spin and is usually as large or larger. The real moments on plutonium, and their order, may be quite different, and in many such metals they vanish. With five 5f electrons plutonium's real moment is about 1 μB at most, and with six it is zero, so a larger spin here doesn't mean a larger real moment.", "Plutonium has no stable isotope, so this crystal is radioactive.", "DFT can miss strong correlation in the 5f bands of plutonium, so the real states at the Fermi level may be quite different.", "r²SCAN can give a metal moments that are too large, or that the real one lacks, and can choose the wrong order."], "caution": "Some of these results are doubtful; see the notes after them.", "values": {"formation_energy_eV_per_atom": -0.697, "energy_above_hull_meV_per_atom": 35, "cohesive_energy_eV_per_atom": 4.09, "band_gap_eV": 0.0, "states_at_fermi_level_per_eV_per_atom": 0.55, "unenhanced_sommerfeld_coefficient_mJ_per_K2_per_mol_of_atoms": 1.3, "density_g_per_cm3": 11.57, "volume_Å3_per_atom": 20.11, "magnetic_order": "antiferromagnetic", "kind_of_order_is_decided_in_this_method": true, "net_moment_μB_per_formula_unit": 0.0, "formation_energy_with_spin_orbit_eV_per_atom": -0.695, "band_gap_with_spin_orbit_eV": 0.0, "states_at_fermi_level_with_spin_orbit_per_eV_per_atom": 0.71, "dimensions_of_bonding": 3, "is_polar": false, "nearest_neighbours_Å": {"Pd–Ga": 2.62, "Pu–Pd": 3.12}, "neighbours": {"Pu": "6 Pd at 3.12 Å, 6 Ga at 3.12 Å and 2 Pu at 3.38 Å", "Pd": "5 Ga (3 at 2.62 and 2 at 3.38 Å) and 6 Pu at 3.12 Å", "Ga": "5 Pd (3 at 2.62 and 2 at 3.38 Å) and 6 Pu at 3.12 Å"}, "lowest_mixture_of_other_formulas": [{"formula": "Pu2Pd3Ga", "space_group": "P6_3/mmc", "share_of_atoms": 0.5, "formation_energy_eV_per_atom": -0.75, "structure_is_from": "Alexandria"}, {"formula": "Pu2PdGa3", "space_group": "P6_3/mmc", "share_of_atoms": 0.5, "formation_energy_eV_per_atom": -0.656, "structure_is_from": "OQMD"}], "energy_above_that_mixture_meV_per_atom": 6}, "structure": {"cell": {"a": 4.538, "c": 6.765}, "sites": [["Pu", "2a", 0, 0, 0], ["Pd", "2c", "1/3", "2/3", 0.25], ["Ga", "2d", "1/3", "2/3", 0.75]], "relaxed_in": "r²SCAN", "before_relaxation": {"source": "a calculated one from the Alexandria database", "left_out_as_compressed": true, "compared_with": "the relaxed cell, which is over 3% larger"}}, "notes_on_the_results": {"notes": ["The crystal's relaxation moved far from the starting structure.", "The formation energy is relative to distorted δ-Pu (not its usual form, antiferromagnetic in r²SCAN, unlike the real metal), fcc Pd (ferromagnetic in r²SCAN, unlike the real metal; the moments lower that metal by about 10 meV per Pd atom) and α-Ga.", "The crystal lies 35 meV per atom above another structure of this formula, one built by analogy with a form of CePdGa, in space group Pnma. That structure has a formation energy of −0.732 eV per atom and 20.1 Å³ per atom, and is listed with 12 atoms in its primitive cell. On its own mesh of k-points, that structure's gap is zero in r²SCAN.", "In its magnetic order, a distortion strains the crystal by up to 0.3% and shifts atoms by up to 0.02 Å, which is averaged out in the structure that is given.", "Spin–orbit coupling's change in the states at the Fermi level is so large that it may come from a sharp peak in the density of states, and is then unreliable."]}, "run_times": {"relaxation_and_ground_state": ["The learned potential PET-OMat, first guess at the structure, which DFT may not use (6 atoms): 6 s on 4 vCPUs (AMD EPYC).", "r²SCAN single point, 11 runs (spin-polarised): from 23 s (6 atoms, 384 k-points, light settings) to 2.2 min (12 atoms, 45 k-points) on 4 vCPUs, summing to 9.2 min.", "r²SCAN single point, 10 runs (12 atoms, spin-polarised): from 24 s to 2.3 min (both of those: 192 k-points, light settings) on 16 vCPUs, summing to 11 min.", "r²SCAN relaxation, 5 runs (spin-polarised): from 57 s (6 atoms, 448 k-points, 6 steps) to 8.9 min (12 atoms, 192 k-points, 10 steps) on 16 vCPUs, summing to 16 min.", "r²SCAN single point with band energies (12 atoms, 432 k-points, bands at 176 k-points, spin-polarised): 16 min on 16 vCPUs (Intel Xeon).", "r²SCAN single point with density of states (12 atoms, 135 k-points, 1,080-point k-mesh for the density of states, spin-polarised): 2.1 min on 16 vCPUs (Intel Xeon).", "r²SCAN+SOC single point with density of states (12 atoms, 135 k-points, 1,080-point k-mesh for the density of states): 33 min on 16 vCPUs (Intel Xeon).", "Together these used 21 vCPU-hours."]}}